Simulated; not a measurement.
{"formula": "Nb4N3", "space_group": "I4/mmm", "property": "plasma frequency and Fermi velocity", "method": {"name": "r²SCAN", "program": "The DFT code and BoltzTraP2 26.3.1", "known_error": "In our tests on 28 metals, its plasma frequencies missed the measured ones by 13% in the median and were mostly too high, most of all in the magnets Fe and FeSn, at 1.7 and 2.6 times the measured."}, "notes": ["BoltzTraP2 interpolated the bands from 288 irreducible k-points. The sums over the Fermi surface are at 300 K, without spin–orbit coupling. The plasma frequency is Drude's, unscreened. All electrons are taken to have one mean free path λ, which isn't calculated. Correlations that make electrons heavier are left out."], "values": {"plasma_frequency_eV": 5.5, "rms_fermi_velocity_1e5_m_per_s": 6.29, "resistivity_times_mean_free_path_1e-16_ohm_m2": 10.7, "lowest_plasma_frequency_eV": 4.33, "highest_plasma_frequency_eV": 6.0, "resistivity_times_mean_free_path_along_best_axis_1e-16_ohm_m2": 9.49, "resistivity_times_mean_free_path_along_worst_axis_1e-16_ohm_m2": 14.6}, "structure": {"cell": {"a": 4.394, "c": 8.622}, "sites": [["Nb", "4c", 0, 0.5, 0], ["Nb", "4e", 0, 0, 0.2596], ["N", "2a", 0, 0, 0], ["N", "4d", 0, 0.5, 0.25]], "relaxed_in": "r²SCAN", "starting_structure": "a calculated one from the Materials Project"}, "ground_state": {"method": "r²SCAN", "program": "dft", "energy_above_hull_meV_per_atom": 80, "magnetic_order": "none"}, "notes_on_the_results": {"notes": ["The plasma frequency is 6.00 eV in the ab plane and 4.33 along c, with a root mean square of 5.50.", "The resistivity times λ is 9.49 × 10⁻¹⁶ Ω m² in the ab plane and 14.6 along c, with a harmonic mean of 10.7."]}, "run_times": {"this_property": ["r²SCAN single point with band energies, 3 runs (7 atoms, 600 k-points): from 7 s (bands at 89 k-points) to 11 s (bands at 320 k-points) on 4 vCPUs, summing to 28 s.", "BoltzTraP2, band interpolation and Boltzmann transport, 2 runs (7 atoms, 3 bands): 7 s (89 irreducible k-points) and 7 s (288 irreducible k-points) on 4 vCPUs (Intel Xeon).", "Together these used 2.8 vCPU-minutes."]}}